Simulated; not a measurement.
{"reaction": "GeCl4(CO) → GeCl4 + CO", "what": "Loss of CO from carbonyltetrachlorogermanium as a neutral molecule, in the gas", "ligands": {"CO": "carbonyl"}, "about": "Each species is calculated as one uncharged molecule in vacuum, in its lowest form found, whatever its form in a real solid, liquid or vapour. Molecules are chosen to fill series, and some have never been made.", "series": ["Loss of CO from MCl4(CO) as a neutral molecule, in the gas", "Loss of L from GeCl4L as a neutral molecule, in the gas"], "method": {"program": "The DFT code, in Gaussian basis sets, with all electrons and scalar relativity (X2C).", "structures": "Shapes, conformers and spins were searched with the learned potential OrbMol-v2. The lowest few of each spin were then relaxed in PBE0-D3(BJ), which also gave the harmonic vibrations. That used x2c-TZVPPall on C and H, and the energies' basis on other atoms.", "energies": "Single points on those structures, each with a search for lower electronic states, in x2c-TZVPPall (quadruple zeta from K on) with added diffuse functions, and with no counterpoise correction. Open shells are unrestricted, and so is a singlet where that lowers it. Each species has the spin that is lowest in ωB97M-V, which is the main method. ωB97M(2) is a double hybrid.", "CCSD(T)": "On restricted Hartree–Fock orbitals, in x2c-TZVPPall, plus MP2's change on going to x2c-QZVPPall with added diffuse functions. Hf to Hg instead have cc-pwCVTZ-PP and cc-pwCVQZ-PP, with core potentials. The valence is correlated, with any shells just under it, and the rest is frozen. It isn't extrapolated to a complete basis.", "thermal_terms": "An ideal gas at 1 bar, of rigid rotors with PBE0-D3(BJ)'s unscaled harmonic vibrations. The entropy of modes under about 100 cm⁻¹ is damped by Grimme's formula. Only one conformer counts, so entropies and free energies of floppy molecules are rough. All the methods share these terms, and the spin–orbit shift.", "charges_and_bond_orders": "Intrinsic charges and spin populations come from the DFT code's own form of intrinsic atomic orbitals, and bond orders are Wiberg–Mayer indices in similar orbitals.", "spin_orbit_coupling": "Only degenerate radicals' first-order lowering is counted, from their PBE0 orbitals, or for a free atom from the DFT code's built-in PBE atom."}, "check_against_measurements": "This reaction counts as unchecked, as the check had too few cases like it. On 25 measured binding enthalpies of neutral ligands (mostly CO on transition metals, and amines and ethers on group 13), ωB97M-V is off by a mean of 13 kJ/mol (12%), and misses the marks that were set beforehand.", "check_of_the_search": "Of 139 random reactions that were searched again, with 2.5 times the effort and other random starts, 0 of 263 species and 2 of 32 saddles came out over 4 kJ/mol lower. The largest fall in a barrier was 41 kJ/mol (13%). The reaction enthalpies moved by a mean of 0.1 kJ/mol (0.04%). That leaves out 1 whose repeat hadn't ended.", "products_less_reactants": {"enthalpy_at_298_K_kJ_per_mol": {"ωB97M-V": 2.4, "PBE0-D3(BJ)": 3.0, "r²SCAN-D4": 0.8, "ωB97M(2)": 1.6, "CCSD(T)": 1.5}, "agreement": "The 5 values leave its sign open, as at least one is within 4 kJ/mol of zero. They span 2 kJ/mol.", "its_parts_kJ_per_mol": {"ωB97M-V electronic energy": 6.2, "spin–orbit shift": 0.0, "PBE0-D3(BJ) zero-point energy": -1.3, "heating to 298 K": -2.5}, "PBE0-D3(BJ)_entropy_at_298_K_J_per_mol_K": 81, "ωB97M-V_Gibbs_energy_at_1_bar_kJ_per_mol": {"298 K": -22, "500 K": -42, "700 K": -63}, "D3(BJ)_dispersion's_part_of_PBE0's_value_kJ_per_mol": 5.6}, "the_broken_bond_in_PBE0-D3(BJ)": {"ligand": "CO", "binds": "not bonded to the centre", "distances_Å": {"Ge–C": 3.814}, "bond_order": 0.0, "ligand's_intrinsic_charge_e": 0.0, "ligand's_Bader_charge_e": 0.0, "electronic_energy_to_part_the_unrelaxed_fragments_kJ_per_mol": 7, "their_relaxation_afterwards_kJ_per_mol": {"the rest": 0, "the ligand": 0}}, "ceilings_on_the_rate": {"method": "A rough ceiling, as no path was searched: the equilibrium constant, times the rate at which the two products would rejoin if every collision of hard spheres 5 Å across did so, and at most kT/h. A barrier to rejoining, a change of spin or the need to line up makes the real rate lower, perhaps by powers of ten. It's the forward rate alone, in the high-pressure limit, so a small molecule at a reactor's pressure can be far slower, and a surface far faster. The rates aren't checked against measurements, and an error of 10 kJ/mol changes one 8-fold at 300 °C. The methods share their entropies, whose error can be tenfold too, and isn't in the spread.", "200 °C": "In every method it's at the cap that kT/h sets, 10^13.0 per s, so the energies don't limit it.", "300 °C": "In every method it's at the cap that kT/h sets, 10^13.1 per s, so the energies don't limit it.", "400 °C": "In every method it's at the cap that kT/h sets, 10^13.1 per s, so the energies don't limit it."}, "species": [{"species": "GeCl4(CO)", "name": "carbonyltetrachlorogermanium", "formula": "CCl4GeO", "spin": "singlet", "starts_relaxed": {"by the learned potential": 32, "by DFT, until clearly higher": 6}, "in_PBE0-D3(BJ)": {"bonds_to_the_centre": [{"ligand": "Cl", "count": 4, "distances_Å": {"Ge–Cl": 2.115}, "bond_order": 0.9, "relaxed_force_constant_N_per_m": 272, "ligand's_intrinsic_charge_e": -0.26}, {"ligand": "CO", "count": 1, "binds": "not bonded to the centre", "distances_Å": {"Ge–C": 3.814}, "bond_order": 0.0, "ligand's_intrinsic_charge_e": 0.0}], "angles_degrees": {"Cl–Ge–Cl": [109, 110]}, "centre's_charge_e": {"intrinsic": 1.03, "Bader": 1.99}, "dipole_moment_D": 0.29, "highest_filled_level_eV": -9.61, "orbital_gap_eV": 7.13, "zero_point_energy_kJ_per_mol": 29.7, "entropy_at_298_K_J_per_mol_K": 465, "strongest_harmonic_infrared_bands_[cm⁻¹,km/mol]": [[168, 24], [455, 247], [2239, 111]], "atoms_Å": "Ge 0.000 0.000 0.000; Cl -0.115 0.042 -2.111; Cl 1.904 0.699 0.596; Cl -1.503 1.256 0.793; Cl -0.285 -1.982 0.666; C 0.312 0.121 3.800; O 0.592 0.543 4.802"}}, {"species": "GeCl4", "name": "germanium tetrachloride", "formula": "Cl4Ge", "spin": "singlet", "starts_relaxed": {"by the learned potential": 16, "by DFT, until clearly higher": 3}, "in_PBE0-D3(BJ)": {"bonds_to_the_centre": [{"ligand": "Cl", "count": 4, "distances_Å": {"Ge–Cl": 2.113}, "bond_order": 0.9, "relaxed_force_constant_N_per_m": 276, "ligand's_intrinsic_charge_e": -0.26}], "angles_degrees": {"Cl–Ge–Cl": [109, 110]}, "centre's_charge_e": {"intrinsic": 1.03, "Bader": 1.99}, "dipole_moment_D": 0.0, "highest_filled_level_eV": -9.67, "orbital_gap_eV": 7.15, "zero_point_energy_kJ_per_mol": 15.0, "entropy_at_298_K_J_per_mol_K": 348, "strongest_harmonic_infrared_bands_[cm⁻¹,km/mol]": [[167, 23], [456, 248]], "atoms_Å": "Ge 0.000 0.000 0.000; Cl -0.201 1.581 -1.387; Cl -1.105 0.449 1.744; Cl 2.038 -0.244 0.501; Cl -0.732 -1.786 -0.858"}}, {"species": "CO", "name": "carbon monoxide", "formula": "CO", "smiles": "[C-]#[O+]", "spin": "singlet"}], "notes_on_the_results": {"remarks": ["In the lowest form found, CO is only loosely held, over 1.3 times the sum of the covalent radii from the centre."]}, "run_times": ["search over shapes, conformers and spins, with the learned potential OrbMol-v2, 3 runs (2 to 7 atoms): 11 to 54 s each on 4 vCPUs (AMD EPYC, Intel Xeon).", "PBE0-D3(BJ) relaxations and vibrations, in the DFT code, 3 runs (2 to 7 atoms): 6 to 743 s each on 4 vCPUs (AMD EPYC).", "single points in four functionals, with PBE0's charges and bond orders, in the DFT code, 3 runs (2 to 7 atoms): 9 to 167 s each on 4 vCPUs (AMD EPYC).", "CCSD(T) in a triple-zeta basis, and MP2 in a quadruple-zeta one, in the DFT code (7 atoms): 58 s on 16 vCPUs (AMD EPYC).", "CCSD(T) in a triple-zeta basis, and MP2 in a quadruple-zeta one, in the DFT code (5 atoms): 21 s on 8 vCPUs (AMD EPYC).", "CCSD(T) in a triple-zeta basis, and MP2 in a quadruple-zeta one, in the DFT code (2 atoms): 3 s on 4 vCPUs (AMD EPYC).", "PBE0-D3(BJ) single points of the two unrelaxed fragments, in the DFT code (5 atoms): 10 s on 4 vCPUs (AMD EPYC)."]}